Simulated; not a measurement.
{"material": "amorphous Zr₀.₆Al₀.₄O₁.₈ on Ge", "family": "amorphous insulators on silicon, germanium and other cubic channels", "design": {"channel": "Ge", "host": "Zr", "guest": "Al", "share": 0.4, "nitrogen": 0}, "what": "one periodic stack of amorphous Zr₀.₆Al₀.₄O₁.₈ and Ge(001), with two interfaces", "formula": "Al18Zr27Ge88O97", "method": "A stack is periodic, with two abrupt interfaces on Ge(001), and has no native oxide, interlayer, hydrogen or fixed charge. The insulator has just enough extra anions to take the electrons of the faces' cut bonds. The insulator was melted and quenched between the faces by the learned potential PET-MAD, with every mass set to 25 u, under restraints that keep the channel whole, its back bonds free of anions, the anions apart and the film unpolarised. Then r²SCAN relaxed it for up to about eight steps at one k-point, with the channel's inner planes held, and lined up the two sides by the potentials at their atoms. The insulator's edges are medians over 6 cells of the glass alone, which PET-MAD quenched and r²SCAN relaxed. They are from PBE0 with 1/ε∞ of exact exchange, in one snapshot of PET-MAD's zero-point and 300 K vibrations. The channel's edges are HSE06's at r²SCAN's lattice, with the valence edge raised as spin–orbit coupling raises r²SCAN's. The code is our DFT code, but for the channel's lattice and spin–orbit shift and the glass's ε∞, which are VASP's.", "check_against_measurements": {"summary": "This method failed its check, against internal photoemission from one group on 12 channels and photoemission from seven groups on silicon. Between channels, a change in the insulator's conduction edge over the channel's valence edge was 0.68 eV off (root mean square), where 0.5 was allowed and predicting no change gives 0.70. A change of insulator was 0.69 eV off for electrons, against 0.64, and 0.87 for holes, against 0.92. Without silica, both were about twice as far off as predicting no change. Against internal photoemission, the conduction edges of insulators other than silica lay 0.5 eV too low on silicon, on average, and 0.5 eV too high on germanium. Barriers for holes were 0.7 eV too high on average, and Al₂O₃'s and HfO₂'s on silicon 0.9 to 2.3 eV too high. Nine of the alloy channels weren't compared, SiGe among them. The channel's gap, which the barrier for electrons subtracts, is unchecked, as are the density, the permittivity and the bonds.", "properties": {}}, "caveats": ["The potential feels no long-range field, and it sets where the ions near the interface end up, and so the interface's dipole. Melting eight pairs again in r²SCAN moved their mean barriers by up to 0.7 eV, and the standard errors leave that out.", "A stack has a gap if r²SCAN gives it over 0.3 eV at its one k-point. The others are averaged in, and the mean is unsound if they are the majority.", "By our own rule, a cell is partly crystallised if its cations' strongest Bragg peak is over half a perfect crystal's. Glassy ones have 0.15 to 0.4 of it, and some lie between.", "The hybrid's gaps of these glasses can miss those of real films by about 2 eV either way. Silica's is 9.9 eV against a measured 8.9 (Afanas'ev and Stesmans, 2000)."], "this_stack": {"electron_barrier_ev": 2.134, "hole_barrier_ev": 3.326, "r2scan_gap_at_one_k_point_ev": 0.721}, "mean_of_all_stacks": {"electron_barrier_ev": 2.466, "hole_barrier_ev": 2.996, "percent_with_a_gap": 80.0}, "partly_crystallised": false, "strongest_bragg_peak_of_the_cations": 0.203, "mean_atom_of_the_channel_faces": {"bonds_to_insulator_anions": 2.125, "bonds_to_insulator_cations": 0.0, "bonds_along_the_face": 0.0, "share_with_under_four_bonds": 0.0}, "largest_force_left_ev_angstrom": 0.113, "quench_ps": 13.8, "structure_from_learned_potential": {"lattice_angstrom": [[11.361, 0.0, 0.0], [0.0, 11.361, 0.0], [0.0, 0.0, 30.935]], "sites_fractional": [["Ge", 0.9847, 0.9909, 0.463], ["Ge", 0.2945, 0.2773, 0.4553], ["Ge", 0.0459, 0.5146, 0.4611], ["Ge", 0.2436, 0.7264, 0.4584], ["Ge", 0.5094, 0.0178, 0.4601], ["Ge", 0.732, 0.2223, 0.4667], ["Ge", 0.4963, 0.4873, 0.4653], ["Ge", 0.792, 0.7829, 0.4677], ["Ge", 0.1387, 0.3741, 0.4124], ["Ge", 0.3872, 0.1315, 0.4092], ["Ge", 0.1275, 0.8746, 0.4172], ["Ge", 0.3857, 0.6193, 0.4144], ["Ge", 0.6347, 0.3751, 0.4195], ["Ge", 0.8668, 0.1177, 0.4153], ["Ge", 0.6364, 0.8774, 0.4186], ["Ge", 0.8898, 0.6267, 0.4207], ["Ge", 0.9996, 0.2484, 0.3706], ["Ge", 0.2506, 0.0016, 0.3694], ["Ge", 0.0021, 0.7521, 0.3693], ["Ge", 0.2559, 0.5028, 0.3666], ["Ge", 0.5128, 0.2588, 0.367], ["Ge", 0.7474, 0.999, 0.3672], ["Ge", 0.5065, 0.7527, 0.3706], ["Ge", 0.7562, 0.5041, 0.3724], ["Ge", 0.125, 0.125, 0.3213], ["Ge", 0.375, 0.375, 0.3213], ["Ge", 0.125, 0.625, 0.3213], ["Ge", 0.375, 0.875, 0.3213], ["Ge", 0.625, 0.125, 0.3213], ["Ge", 0.875, 0.375, 0.3213], ["Ge", 0.625, 0.625, 0.3213], ["Ge", 0.875, 0.875, 0.3213], ["Ge", 0.0, 0.0, 0.2754], ["Ge", 0.25, 0.25, 0.2754], ["Ge", 0.0, 0.5, 0.2754], ["Ge", 0.25, 0.75, 0.2754], ["Ge", 0.5, 0.0, 0.2754], ["Ge", 0.75, 0.25, 0.2754], ["Ge", 0.5, 0.5, 0.2754], ["Ge", 0.75, 0.75, 0.2754], ["Ge", 0.125, 0.375, 0.2295], ["Ge", 0.375, 0.125, 0.2295], ["Ge", 0.125, 0.875, 0.2295], ["Ge", 0.375, 0.625, 0.2295], ["Ge", 0.625, 0.375, 0.2295], ["Ge", 0.875, 0.125, 0.2295], ["Ge", 0.625, 0.875, 0.2295], ["Ge", 0.875, 0.625, 0.2295], ["Ge", 0.0, 0.25, 0.1836], ["Ge", 0.25, 0.0, 0.1836], ["Ge", 0.0, 0.75, 0.1836], ["Ge", 0.25, 0.5, 0.1836], ["Ge", 0.5, 0.25, 0.1836], ["Ge", 0.75, 0.0, 0.1836], ["Ge", 0.5, 0.75, 0.1836], ["Ge", 0.75, 0.5, 0.1836], ["Ge", 0.125, 0.125, 0.1377], ["Ge", 0.375, 0.375, 0.1377], ["Ge", 0.125, 0.625, 0.1377], ["Ge", 0.375, 0.875, 0.1377], ["Ge", 0.625, 0.125, 0.1377], ["Ge", 0.875, 0.375, 0.1377], ["Ge", 0.625, 0.625, 0.1377], ["Ge", 0.875, 0.875, 0.1377], ["Ge", 0.9939, 0.0044, 0.0909], ["Ge", 0.2527, 0.2447, 0.0909], ["Ge", 0.0036, 0.4964, 0.0896], ["Ge", 0.2504, 0.7458, 0.0941], ["Ge", 0.5009, 0.0044, 0.0903], ["Ge", 0.7502, 0.2447, 0.0886], ["Ge", 0.5062, 0.4951, 0.0903], ["Ge", 0.7497, 0.7461, 0.0903], ["Ge", 0.1306, 0.3658, 0.0444], ["Ge", 0.3766, 0.1259, 0.0415], ["Ge", 0.122, 0.8713, 0.0519], ["Ge", 0.3651, 0.6147, 0.0488], ["Ge", 0.638, 0.3773, 0.0412], ["Ge", 0.8667, 0.1123, 0.0387], ["Ge", 0.6199, 0.8721, 0.0456], ["Ge", 0.8746, 0.6184, 0.0433], ["Ge", 0.9887, 0.2546, 0.9969], ["Ge", 0.2507, 0.9768, 0.0042], ["Ge", 0.9932, 0.763, 0.0016], ["Ge", 0.257, 0.4844, 0.9922], ["Ge", 0.4884, 0.2716, 0.9952], ["Ge", 0.7604, 0.953, 0.9919], ["Ge", 0.4637, 0.7683, 0.0045], ["Ge", 0.7799, 0.4887, 0.9868], ["Zr", 0.0761, 0.0626, 0.9096], ["O", 0.3328, 0.8485, 0.9799], ["O", 0.5483, 0.7197, 0.9591], ["O", 0.9285, 0.9465, 0.8914], ["O", 0.0652, 0.5844, 0.6941], ["Zr", 0.7177, 0.7183, 0.7832], ["O", 0.746, 0.1323, 0.8748], ["O", 0.0762, 0.0417, 0.7975], ["Al", 0.9341, 0.043, 0.6567], ["O", 0.1446, 0.0408, 0.9698], ["Al", 0.2581, 0.464, 0.7879], ["O", 0.8353, 0.3802, 0.8884], ["Zr", 0.7531, 0.5439, 0.8881], ["O", 0.3998, 0.4367, 0.8948], ["O", 0.4832, 0.9351, 0.5913], ["O", 0.1367, 0.4698, 0.955], ["O", 0.2556, 0.4446, 0.7319], ["O", 0.0844, 0.8331, 0.7542], ["O", 0.0744, 0.118, 0.6493], ["O", 0.2688, 0.1861, 0.4987], ["Al", 0.7034, 0.5785, 0.5233], ["Zr", 0.3703, 0.7088, 0.8233], ["Al", 0.8748, 0.6438, 0.6044], ["Zr", 0.0033, 0.4297, 0.9163], ["O", 0.8965, 0.8882, 0.6737], ["O", 0.2331, 0.4691, 0.6347], ["O", 0.0261, 0.2253, 0.9417], ["O", 0.3172, 0.7853, 0.5023], ["O", 0.1521, 0.182, 0.5773], ["O", 0.8454, 0.6675, 0.6613], ["O", 0.8498, 0.951, 0.8025], ["O", 0.5282, 0.1984, 0.9466], ["O", 0.2164, 0.1169, 0.8723], ["O", 0.9796, 0.5885, 0.8759], ["O", 0.9308, 0.0704, 0.7197], ["Zr", 0.1292, 0.2837, 0.6296], ["O", 0.2811, 0.3332, 0.8185], ["O", 0.0879, 0.2584, 0.7636], ["Zr", 0.509, 0.9491, 0.8008], ["O", 0.2101, 0.6769, 0.8594], ["Zr", 0.5905, 0.0514, 0.5553], ["O", 0.8682, 0.7447, 0.7553], ["O", 0.519, 0.3442, 0.6767], ["O", 0.6973, 0.1867, 0.7241], ["O", 0.0095, 0.3345, 0.6789], ["O", 0.6568, 0.9333, 0.8607], ["Al", 0.0022, 0.9008, 0.798], ["O", 0.6586, 0.4806, 0.9475], ["O", 0.4432, 0.2417, 0.7539], ["O", 0.2739, 0.2607, 0.6716], ["O", 0.9614, 0.3446, 0.5986], ["Zr", 0.2505, 0.8685, 0.7258], ["O", 0.744, 0.9909, 0.5592], ["O", 0.4565, 0.9803, 0.5123], ["O", 0.5561, 0.5405, 0.5135], ["O", 0.8769, 0.8477, 0.9738], ["O", 0.3844, 0.5295, 0.8105], ["Zr", 0.755, 0.0223, 0.7374], ["O", 0.3581, 0.7465, 0.757], ["O", 0.0262, 0.4276, 0.5079], ["O", 0.0255, 0.1028, 0.4983], ["O", 0.7662, 0.7369, 0.8876], ["Al", 0.8742, 0.9133, 0.5619], ["O", 0.3166, 0.6075, 0.9575], ["O", 0.3865, 0.3835, 0.4809], ["O", 0.6167, 0.1199, 0.4868], ["O", 0.8973, 0.4685, 0.7514], ["O", 0.7576, 0.5612, 0.8188], ["Zr", 0.1724, 0.6482, 0.6301], ["Al", 0.4135, 0.3932, 0.8423], ["Al", 0.0759, 0.6351, 0.834], ["O", 0.6451, 0.6303, 0.7365], ["O", 0.399, 0.9882, 0.7513], ["Al", 0.8811, 0.3108, 0.6459], ["O", 0.209, 0.9143, 0.9017], ["O", 0.7212, 0.7277, 0.5126], ["O", 0.6389, 0.0705, 0.7885], ["Al", 0.0656, 0.1078, 0.7452], ["Zr", 0.6491, 0.1726, 0.6591], ["O", 0.7946, 0.2516, 0.5174], ["Zr", 0.982, 0.7411, 0.7042], ["Zr", 0.0515, 0.4378, 0.7305], ["O", 0.7878, 0.2941, 0.8081], ["O", 0.6793, 0.9709, 0.9441], ["O", 0.8937, 0.3755, 0.9782], ["O", 0.5879, 0.6028, 0.884], ["O", 0.546, 0.7671, 0.8234], ["O", 0.792, 0.5434, 0.5725], ["O", 0.5929, 0.1768, 0.5977], ["O", 0.4014, 0.4048, 0.9816], ["Zr", 0.8793, 0.3955, 0.5382], ["Al", 0.4118, 0.9639, 0.6406], ["O", 0.2792, 0.7372, 0.5931], ["O", 0.0063, 0.7799, 0.8367], ["Zr", 0.6343, 0.4715, 0.6942], ["Al", 0.1318, 0.0314, 0.6021], ["Zr", 0.5207, 0.7457, 0.7052], ["O", 0.0808, 0.3674, 0.8643], ["O", 0.2696, 0.9802, 0.6207], ["Al", 0.8403, 0.2482, 0.8588], ["O", 0.9797, 0.9794, 0.5977], ["O", 0.8334, 0.1629, 0.644], ["Al", 0.1576, 0.1191, 0.5249], ["Al", 0.3319, 0.9932, 0.8725], ["O", 0.1423, 0.6247, 0.4817], ["O", 0.392, 0.8512, 0.6798], ["O", 0.0273, 0.6356, 0.5996], ["Zr", 0.355, 0.425, 0.6794], ["O", 0.6979, 0.0024, 0.6766], ["O", 0.6272, 0.861, 0.7516], ["O", 0.9752, 0.1661, 0.8616], ["O", 0.8645, 0.5736, 0.9418], ["Zr", 0.3275, 0.8757, 0.5564], ["O", 0.4076, 0.7176, 0.8918], ["O", 0.6293, 0.7755, 0.6598], ["O", 0.3448, 0.8896, 0.8291], ["O", 0.1833, 0.976, 0.5462], ["O", 0.0702, 0.7422, 0.9493], ["O", 0.4702, 0.0867, 0.6693], ["Zr", 0.3586, 0.1387, 0.7152], ["Zr", 0.6034, 0.2464, 0.7824], ["O", 0.4605, 0.9407, 0.9088], ["Zr", 0.2481, 0.7486, 0.9203], ["O", 0.1208, 0.5383, 0.7922], ["Al", 0.8038, 0.9932, 0.8558], ["Zr", 0.5785, 0.795, 0.8957], ["O", 0.4589, 0.0811, 0.8488], ["Zr", 0.1277, 0.2286, 0.8291], ["O", 0.792, 0.4857, 0.4926], ["O", 0.8256, 0.7911, 0.5935], ["Zr", 0.9332, 0.7629, 0.9013], ["Zr", 0.4792, 0.5419, 0.9318], ["Al", 0.7753, 0.8114, 0.6487], ["O", 0.1977, 0.0475, 0.7212], ["O", 0.1531, 0.7854, 0.6764], ["O", 0.8994, 0.8868, 0.5002], ["O", 0.6554, 0.4074, 0.7529], ["O", 0.5474, 0.3264, 0.8347], ["O", 0.7479, 0.3769, 0.6592], ["Al", 0.783, 0.4357, 0.7855], ["O", 0.4722, 0.5705, 0.6848], ["Zr", 0.578, 0.0815, 0.9009]]}, "structure_after_r2scan": {"lattice_angstrom": [[11.361, 0.0, 0.0], [0.0, 11.361, 0.0], [0.0, 0.0, 30.935]], "sites_fractional": [["Ge", 0.979, 0.9943, 0.461], ["Ge", 0.2889, 0.28, 0.454], ["Ge", 0.0397, 0.5209, 0.4589], ["Ge", 0.2378, 0.7319, 0.4563], ["Ge", 0.5052, 0.0248, 0.4572], ["Ge", 0.7276, 0.2281, 0.464], ["Ge", 0.4895, 0.4917, 0.4634], ["Ge", 0.7844, 0.7902, 0.4668], ["Ge", 0.133, 0.3771, 0.4124], ["Ge", 0.382, 0.1361, 0.4078], ["Ge", 0.1233, 0.8785, 0.4163], ["Ge", 0.3813, 0.6243, 0.4138], ["Ge", 0.6305, 0.3805, 0.4189], ["Ge", 0.8624, 0.1208, 0.4141], ["Ge", 0.6322, 0.883, 0.4176], ["Ge", 0.8833, 0.632, 0.4211], ["Ge", 0.999, 0.2489, 0.3695], ["Ge", 0.2496, 0.0021, 0.3682], ["Ge", 0.0002, 0.752, 0.3687], ["Ge", 0.255, 0.5024, 0.3663], ["Ge", 0.5126, 0.2598, 0.3662], ["Ge", 0.7464, 0.9998, 0.3659], ["Ge", 0.5052, 0.7529, 0.3693], ["Ge", 0.755, 0.5055, 0.3713], ["Ge", 0.125, 0.125, 0.3213], ["Ge", 0.375, 0.375, 0.3213], ["Ge", 0.125, 0.625, 0.3213], ["Ge", 0.375, 0.875, 0.3213], ["Ge", 0.625, 0.125, 0.3213], ["Ge", 0.875, 0.375, 0.3213], ["Ge", 0.625, 0.625, 0.3213], ["Ge", 0.875, 0.875, 0.3213], ["Ge", 0.0, 0.0, 0.2754], ["Ge", 0.25, 0.25, 0.2754], ["Ge", 0.0, 0.5, 0.2754], ["Ge", 0.25, 0.75, 0.2754], ["Ge", 0.5, 0.0, 0.2754], ["Ge", 0.75, 0.25, 0.2754], ["Ge", 0.5, 0.5, 0.2754], ["Ge", 0.75, 0.75, 0.2754], ["Ge", 0.125, 0.375, 0.2295], ["Ge", 0.375, 0.125, 0.2295], ["Ge", 0.125, 0.875, 0.2295], ["Ge", 0.375, 0.625, 0.2295], ["Ge", 0.625, 0.375, 0.2295], ["Ge", 0.875, 0.125, 0.2295], ["Ge", 0.625, 0.875, 0.2295], ["Ge", 0.875, 0.625, 0.2295], ["Ge", 0.0, 0.25, 0.1836], ["Ge", 0.25, 0.0, 0.1836], ["Ge", 0.0, 0.75, 0.1836], ["Ge", 0.25, 0.5, 0.1836], ["Ge", 0.5, 0.25, 0.1836], ["Ge", 0.75, 0.0, 0.1836], ["Ge", 0.5, 0.75, 0.1836], ["Ge", 0.75, 0.5, 0.1836], ["Ge", 0.125, 0.125, 0.1377], ["Ge", 0.375, 0.375, 0.1377], ["Ge", 0.125, 0.625, 0.1377], ["Ge", 0.375, 0.875, 0.1377], ["Ge", 0.625, 0.125, 0.1377], ["Ge", 0.875, 0.375, 0.1377], ["Ge", 0.625, 0.625, 0.1377], ["Ge", 0.875, 0.875, 0.1377], ["Ge", 0.9916, 0.0057, 0.0911], ["Ge", 0.2491, 0.247, 0.0908], ["Ge", 0.0016, 0.4976, 0.0896], ["Ge", 0.2482, 0.7478, 0.0939], ["Ge", 0.4989, 0.0066, 0.0903], ["Ge", 0.7477, 0.2464, 0.0882], ["Ge", 0.5032, 0.4983, 0.09], ["Ge", 0.7477, 0.7475, 0.0903], ["Ge", 0.1269, 0.3681, 0.0432], ["Ge", 0.3729, 0.1283, 0.0411], ["Ge", 0.1179, 0.8726, 0.0514], ["Ge", 0.3596, 0.6157, 0.0476], ["Ge", 0.6325, 0.3786, 0.0404], ["Ge", 0.8631, 0.1125, 0.0375], ["Ge", 0.6149, 0.8721, 0.0453], ["Ge", 0.8712, 0.6198, 0.0423], ["Ge", 0.9823, 0.2583, 0.9969], ["Ge", 0.2431, 0.9818, 0.0042], ["Ge", 0.9865, 0.7677, 0.0012], ["Ge", 0.2508, 0.4881, 0.9916], ["Ge", 0.4819, 0.2751, 0.995], ["Ge", 0.7511, 0.9537, 0.991], ["Ge", 0.4555, 0.7712, 0.0046], ["Ge", 0.7719, 0.4896, 0.9871], ["Zr", 0.0675, 0.0701, 0.9093], ["O", 0.3249, 0.8522, 0.9794], ["O", 0.5367, 0.724, 0.9582], ["O", 0.9182, 0.9543, 0.8902], ["O", 0.0455, 0.5906, 0.6922], ["Zr", 0.7005, 0.7219, 0.7829], ["O", 0.7353, 0.1388, 0.8745], ["O", 0.0658, 0.0503, 0.7967], ["Al", 0.9238, 0.0525, 0.6565], ["O", 0.1376, 0.0441, 0.969], ["Al", 0.2453, 0.4732, 0.7862], ["O", 0.8258, 0.3878, 0.8865], ["Zr", 0.7442, 0.551, 0.8885], ["O", 0.3904, 0.4457, 0.8927], ["O", 0.4714, 0.9427, 0.5892], ["O", 0.1294, 0.4741, 0.9541], ["O", 0.2409, 0.4526, 0.7303], ["O", 0.0689, 0.8432, 0.7532], ["O", 0.0636, 0.1264, 0.6481], ["O", 0.2656, 0.1903, 0.4983], ["Al", 0.6911, 0.5919, 0.5232], ["Zr", 0.3585, 0.7158, 0.8233], ["Al", 0.8527, 0.6644, 0.6058], ["Zr", 0.9938, 0.436, 0.9168], ["O", 0.8999, 0.8967, 0.6716], ["O", 0.2185, 0.4768, 0.6345], ["O", 0.0208, 0.2304, 0.9414], ["O", 0.3089, 0.7916, 0.5009], ["O", 0.1402, 0.1911, 0.5757], ["O", 0.8231, 0.6865, 0.6623], ["O", 0.8399, 0.9639, 0.8014], ["O", 0.5215, 0.2036, 0.9459], ["O", 0.2053, 0.1239, 0.871], ["O", 0.9689, 0.5977, 0.8758], ["O", 0.9184, 0.0799, 0.7193], ["Zr", 0.1188, 0.292, 0.6284], ["O", 0.2686, 0.3424, 0.8167], ["O", 0.0754, 0.267, 0.7628], ["Zr", 0.4984, 0.9557, 0.8003], ["O", 0.1999, 0.6854, 0.8589], ["Zr", 0.5778, 0.0596, 0.5523], ["O", 0.8483, 0.7571, 0.7539], ["O", 0.5101, 0.3519, 0.674], ["O", 0.6809, 0.1836, 0.7214], ["O", 0.998, 0.341, 0.6775], ["O", 0.6478, 0.9386, 0.8594], ["Al", 0.9916, 0.9104, 0.7979], ["O", 0.6503, 0.4861, 0.9468], ["O", 0.43, 0.2534, 0.7503], ["O", 0.2658, 0.2665, 0.6691], ["O", 0.9505, 0.3558, 0.5973], ["Zr", 0.2357, 0.8748, 0.7254], ["O", 0.734, 0.0062, 0.5547], ["O", 0.4491, 0.987, 0.509], ["O", 0.5467, 0.5471, 0.5118], ["O", 0.8693, 0.8503, 0.9725], ["O", 0.3732, 0.5375, 0.8081], ["Zr", 0.7448, 0.0244, 0.7378], ["O", 0.3449, 0.7552, 0.7566], ["O", 0.016, 0.4383, 0.5066], ["O", 0.0225, 0.1112, 0.4936], ["O", 0.7576, 0.743, 0.8886], ["Al", 0.8612, 0.9257, 0.5609], ["O", 0.3084, 0.6114, 0.9559], ["O", 0.3802, 0.3876, 0.4785], ["O", 0.6092, 0.1297, 0.4842], ["O", 0.885, 0.4749, 0.751], ["O", 0.7438, 0.566, 0.818], ["Zr", 0.1553, 0.6566, 0.6295], ["Al", 0.4012, 0.4018, 0.8403], ["Al", 0.0653, 0.6436, 0.8338], ["O", 0.6276, 0.6356, 0.7359], ["O", 0.3907, 0.9977, 0.7506], ["Al", 0.8703, 0.3204, 0.6442], ["O", 0.2, 0.9208, 0.9007], ["O", 0.7075, 0.741, 0.5114], ["O", 0.6277, 0.0781, 0.7878], ["Al", 0.0544, 0.1163, 0.7446], ["Zr", 0.6399, 0.1805, 0.6564], ["O", 0.7899, 0.2671, 0.5138], ["Zr", 0.9646, 0.7499, 0.7033], ["Zr", 0.0387, 0.4461, 0.7291], ["O", 0.7747, 0.2984, 0.8068], ["O", 0.6688, 0.9694, 0.9429], ["O", 0.8856, 0.3763, 0.977], ["O", 0.5789, 0.6104, 0.8838], ["O", 0.5359, 0.773, 0.8222], ["O", 0.7774, 0.5604, 0.5724], ["O", 0.5829, 0.1839, 0.5958], ["O", 0.3953, 0.4073, 0.9796], ["Zr", 0.8692, 0.411, 0.5369], ["Al", 0.4013, 0.9699, 0.639], ["O", 0.261, 0.7467, 0.5918], ["O", 0.9953, 0.7884, 0.8359], ["Zr", 0.6224, 0.4797, 0.6925], ["Al", 0.1205, 0.0403, 0.6007], ["Zr", 0.5047, 0.7518, 0.7041], ["O", 0.0685, 0.3764, 0.8633], ["O", 0.2595, 0.9915, 0.6194], ["Al", 0.8285, 0.2549, 0.8579], ["O", 0.9685, 0.9914, 0.5952], ["O", 0.8229, 0.1721, 0.6427], ["Al", 0.1497, 0.1274, 0.5234], ["Al", 0.3214, 0.0001, 0.8717], ["O", 0.1367, 0.63, 0.4791], ["O", 0.3768, 0.8606, 0.6791], ["O", 0.0063, 0.6544, 0.6009], ["Zr", 0.3432, 0.4307, 0.6783], ["O", 0.7035, 0.9952, 0.6727], ["O", 0.6153, 0.8695, 0.7505], ["O", 0.9641, 0.1742, 0.8609], ["O", 0.8566, 0.5738, 0.9422], ["Zr", 0.3156, 0.8821, 0.5548], ["O", 0.3979, 0.7262, 0.8903], ["O", 0.6096, 0.7859, 0.6587], ["O", 0.3346, 0.8975, 0.8278], ["O", 0.1728, 0.984, 0.5447], ["O", 0.0624, 0.7472, 0.9485], ["O", 0.4657, 0.0904, 0.6678], ["Zr", 0.3498, 0.1431, 0.7131], ["Zr", 0.5896, 0.2528, 0.78], ["O", 0.4508, 0.9461, 0.9077], ["Zr", 0.2422, 0.7568, 0.921], ["O", 0.1095, 0.5492, 0.791], ["Al", 0.7935, 0.0007, 0.8552], ["Zr", 0.5706, 0.801, 0.8961], ["O", 0.4493, 0.0878, 0.8484], ["Zr", 0.1155, 0.2377, 0.8285], ["O", 0.784, 0.5043, 0.4918], ["O", 0.8052, 0.812, 0.5947], ["Zr", 0.9248, 0.7713, 0.9014], ["Zr", 0.4707, 0.5452, 0.9316], ["Al", 0.7549, 0.8417, 0.6507], ["O", 0.1868, 0.0556, 0.7206], ["O", 0.1424, 0.788, 0.6769], ["O", 0.8916, 0.894, 0.4987], ["O", 0.6465, 0.4107, 0.7505], ["O", 0.5336, 0.3333, 0.8316], ["O", 0.735, 0.3822, 0.6574], ["Al", 0.7708, 0.4407, 0.7849], ["O", 0.4585, 0.5763, 0.6834], ["Zr", 0.5687, 0.086, 0.9008]]}, "definitions": "The barrier for holes is the channel's valence edge less the insulator's, and that for electrons is the insulator's conduction edge less the channel's. By our own rule, the glass's valence edge passes over one filled level for every 20 anions, which in oxides usually puts it 0.2 to 0.7 eV under the highest, and with nitrogen can put it further. Its conduction edge passes over up to as many empty levels that are spread over fewer than ten atoms.", "run_times": ["r²SCAN and HSE06 on the channel's crystal in our DFT code (8 atoms): 44 s on 16 vCPUs (Intel Xeon).", "melt, quench and vibrations of the glass with PET-MAD, 6 runs (112 atoms): 2,454 to 3,212 s each on 4 vCPUs (AMD EPYC).", "r²SCAN relaxation of the glass in our DFT code, 6 runs (112 atoms): 98 to 473 s each on 16 vCPUs (AMD EPYC, Intel Xeon).", "levels of the glass in our DFT code, once with HSE06 and twice with dielectric-dependent PBE0, 6 runs (112 atoms): 279 to 484 s each on 16 vCPUs (AMD EPYC, Intel Xeon).", "melt and quench of the insulator on the channel with PET-MAD, 10 runs (230 atoms): 677 to 2,663 s each on 16 vCPUs (AMD EPYC, Intel Xeon).", "r²SCAN relaxation of the stack in our DFT code, 10 runs (230 atoms): 258 to 443 s each on 16 vCPUs (AMD EPYC, Intel Xeon)."]}